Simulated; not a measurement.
{"formula": "Tl3BiCl6", "space_group": "P4_2/m", "property": "surface energy and band edges", "of": {"face": "(0 0 1)", "termination": "2 Cl, with Tl3BiCl2 at 1.90 Å beneath it as cut"}, "method": {"name": "r²SCAN+rVV10 on a slab, with HSE06 for the band edges that are marked so", "program": "dft", "known_error": "In our tests on ten faces, ionisation energies were on average 0.4 eV off in HSE06 and 0.8 in r²SCAN, and up to 1.1 and 1.7 too low (MgO), and seven faces' affinities 0.3 and 0.4 eV off on average, and up to 0.9 and 1.2; the surface energy is untested."}, "notes": ["The cut isn't flat, but goes round some atoms.", "The slab is bare and stoichiometric. A learned potential (PET-OMat) chose its cut and starting positions, from which r²SCAN+rVV10 relaxed it, with its middle held. A reconstruction may have been missed.", "The remaining notes are on the crystal's structure and ground state.", "Without spin–orbit coupling, the gap in r²SCAN+rVV10 of a compound of Pb, Bi or Po can be far wider than the real one, as it is in PbTe and Bi₂Te₃.", "With spin–orbit coupling a gap in r²SCAN+rVV10 is usually too narrow, so it needn't be nearer the real one than the gap without."], "structure": {"cell": {"a": 8.875, "c": 7.368}, "sites": [["Tl", "2a", 0, 0, 0], ["Tl", "4j", 0.4166, 0.2327, 0], ["Bi", "2c", 0, 0.5, 0], ["Cl", "4j", 0.2982, 0.5659, 0], ["Cl", "8k", 0.0676, 0.294, 0.2573]], "relaxed_in": "r²SCAN+rVV10", "starting_structure": "a calculated one from the Materials Project", "slab": {"atoms": 60, "thickness_A": 22.1, "surface_cell": {"a": 8.88, "b": 8.88, "gamma": 90.0}}}, "values": {"surface_energy_J_per_m2": 0.22, "ionisation_energy_eV": 7.01, "electron_affinity_eV": 3.91, "ionisation_energy_hse06_eV": 7.3, "electron_affinity_hse06_eV": 3.78, "gap_at_face_eV": 3.11, "tensile_surface_stress_averaged_over_directions_N_per_m": -0.1, "outer_atoms_move_out_from_slab_middle_A": {"Cl": -0.15}}, "ground_state": {"method": "r²SCAN+rVV10", "program": "dft", "energy_above_hull_meV_per_atom": 11, "magnetic_order": "none"}, "notes_on_the_results": {"notes": ["The cut breaks 15.2 Tl–Cl (3.22 to 3.46 Å) bonds per nm², besides 5.1 Tl–Cl (3.73 Å) contacts, for the two new faces together.", "The values leave out spin–orbit coupling, which takes the crystal's gap from 3.11 to 2.44 eV, and can move both band edges."]}, "run_times": {"this_property": ["The learned potential PET-OMat, first guess at the structure, which DFT may not use (20 atoms): 11 s on 4 vCPUs (AMD EPYC).", "The learned potential PET-OMat, screening and relaxations of candidate slabs, 3 runs (at most 128 atoms): from 97 s (1 face) to 12 min (13 faces) on 16 vCPUs (AMD EPYC), summing to 17 min.", "r²SCAN+rVV10 single point, 14 runs: from 9 s (40 atoms, 16 k-points) to 1.8 min (120 atoms, 4 k-points, cell with vacuum) on 16 vCPUs (AMD EPYC), summing to 8.1 min.", "r²SCAN+rVV10 single point, 4 runs: from 12 s (20 atoms, 24 k-points) to 23 s (40 atoms, 4 k-points, cell with vacuum) on 4 vCPUs (AMD EPYC), summing to 70 s.", "r²SCAN+rVV10 relaxation in a fixed cell, 9 runs (cell with vacuum): from 25 s (40 atoms, 4 k-points, 6 steps) to 4.4 min (120 atoms, 4 k-points, 9 steps) on 16 vCPUs (AMD EPYC), summing to 12 min.", "r²SCAN+rVV10 single point with band energies, 4 runs (cell with vacuum): from 47 s (60 atoms, 9 k-points, bands at 11 k-points) to 4.6 min (120 atoms, 4 k-points, bands at 12 k-points) on 16 vCPUs (AMD EPYC), summing to 9.9 min.", "r²SCAN+rVV10 single point with band energies (20 atoms, 3×3×3 k-mesh, bands at 1 k-point): 11 s on 4 vCPUs (AMD EPYC).", "HSE06 single point with band energies (20 atoms, 3×3×3 k-mesh, bands at 3 k-points): 24 s on 16 vCPUs (AMD EPYC).", "HSE06 single point, 4 runs (cell with vacuum): from 31 s (40 atoms, 2 k-points) to 3.3 min (80 atoms, 2 k-points) on 16 vCPUs (AMD EPYC), summing to 6.1 min.", "Together these used 14 vCPU-hours.", "These runs were for 5 cuts of its faces together."]}}